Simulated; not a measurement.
{"formula": "BaSrMnWO6", "space_group": "F-43m", "property": "dielectric response", "method": {"name": "r²SCAN+U (U = 1.7 eV on Mn and 3 eV on W) finite displacements for the vibrations and the Born charges, by forces and Berry phases, and HSE06 perturbation theory for the electronic permittivity, at 0 K, in its magnetic order and averaged over that order's domains", "program": "dft", "known_error": "In our tests of this method on magnetic insulators in which HSE06 gave a value, most of them with a U, the electronic permittivity was typically 5% from the measured one (12 crystals, whose mean errors reached 10%), and the static one typically 7% (15, many measured at room temperature, whose mean errors reached 21%)."}, "notes": ["Perturbation theory here doesn't take r²SCAN with spin, so the electronic permittivity is HSE06's, on the same structure.", "The indices and the reflectance, at normal incidence, hold well below the gap and above the vibrations, and the polarisability is by Clausius and Mossotti's relation.", "Tensors have x along a and y in the plane of a and b, and a Born tensor is that of the atom at its site's listed position, with a row for each direction of the field.", "The listed frequencies are harmonic, at Γ and transverse, with each degenerate set given once, and a negative one is imaginary. Stability away from Γ wasn't calculated.", "The values leave out spin–orbit coupling.", "The remaining notes are on the crystal's structure and ground state.", "In our tests on oxides of divalent Mn or Ni, the gap in r²SCAN with a U was mostly too narrow, by up to 1.8 eV.", "r²SCAN+U can choose the wrong magnetic order, or give one to a crystal that really has none."], "structure": {"cell": {"a": 8.142}, "sites": [["Ba", "4a", 0, 0, 0], ["Sr", "4b", 0.5, 0.5, 0.5], ["Mn", "4c", 0.25, 0.25, 0.25], ["W", "4d", 0.75, 0.75, 0.75], ["O", "24g", 0.5141, 0.25, 0.25]], "relaxed_in": "r²SCAN+U (U = 1.7 eV on Mn and 3 eV on W)", "starting_structure": "a calculated one from the Materials Project"}, "values": {"static_permittivity": null, "electronic_permittivity": 4.31, "ionic_permittivity": null, "refractive_index": 2.08, "principal_refractive_indices": [2.077, 2.077, 2.077], "birefringence": 0.0, "reflectance_below_the_gap": 0.122, "electronic_polarisability_Å3_per_formula_unit": 16.9, "static_permittivity_tensor": null, "electronic_permittivity_tensor": [[4.31, 0, 0], [0, 4.31, 0], [0, 0, 4.31]], "born_charges_e": [{"site": "Ba", "mean": 2.79}, {"site": "Sr", "mean": 2.61}, {"site": "Mn", "mean": 3.0}, {"site": "W", "mean": 7.34}, {"site": "O", "mean": -2.62, "tensor": [[-4.22, 0, 0], [0, -1.83, 0.09], [0, 0.09, -1.83]]}], "infrared_active_frequencies_cm-1": [71, 125, 197, 285, 420, 601], "permittivity_that_each_adds": null, "other_optical_frequencies_cm-1": [-113, 208, 583, 837], "highest_polar_longitudinal_frequency_cm-1": 743}, "ground_state": {"method": "r²SCAN+U", "program": "dft", "energy_above_hull_meV_per_atom": 19, "magnetic_order": "antiferromagnetic"}, "notes_on_the_results": {"notes": ["The static permittivity is too unsure to count as a result. A vibration at Γ is imaginary, at 113i cm⁻¹, so in r²SCAN+U the crystal would distort, unless zero-point motion or heat holds it. The ions' response holds only at a minimum. Moving the atoms along the vibration at 113i cm⁻¹ would lower the space group to I-4, R3 or Cm, or further, depending on how its components are combined. As calculated, the static permittivity would be 54.1.", "The lowest optical vibration's kinetic energy is 100% O, and the highest one's 100% O.", "For comparison, the crystal was relaxed again and calculated wholly in PBEsol, with a U of 3.9 eV on Mn and 6.2 eV on W. Its volume there is 1.0% smaller. Its gap on the k-mesh is then 2.30 eV. That gives a mean electronic permittivity of 4.81 and no firm static one, with the lowest vibration at 132i cm⁻¹. That relaxation, and any run in PBEsol with phonons or Berry phases, count in this record's times, but not in its values."]}, "run_times": {"this_property": ["r²SCAN+U finite-difference Γ-point phonons with their ground state (20 atoms, 64 k-points, spin-polarised): 5.8 min on 16 vCPUs (AMD EPYC).", "r²SCAN+U single point with Berry-phase polarisation, 17 runs (20 atoms, 5×5×5 k-mesh, spin-polarised): 15 to 34 s each on 16 vCPUs (AMD EPYC), summing to 7.3 min.", "HSE06 single point (20 atoms, 25 k-points, spin-polarised): 45 s on 16 vCPUs (AMD EPYC).", "HSE06 DFPT permittivity and Born charges with their ground state (20 atoms, 25 k-points, further k-points of its own for the field's response, spin-polarised): 4.4 min on 32 vCPUs (AMD EPYC).", "PBEsol+U single point, 2 runs (20 atoms, spin-polarised): 18 s (32 k-points) and 47 s (196 k-points) on 4 vCPUs (AMD EPYC).", "PBEsol+U relaxation (20 atoms, 32 k-points, spin-polarised, 5 steps): 14 s on 4 vCPUs (AMD EPYC).", "PBEsol+U single point with band energies, 2 runs (20 atoms, 196 k-points, spin-polarised): 26 s (bands at 41 k-points) and 26 s (bands at 28 k-points) on 16 vCPUs (AMD EPYC).", "PBEsol+U DFPT Γ-point phonons, permittivity and Born charges with their ground state (20 atoms, 64 k-points, further k-points of its own for the field's response, spin-polarised): 2.4 min on 16 vCPUs (AMD EPYC).", "Together these used 7.0 vCPU-hours."]}}